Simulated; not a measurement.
{"formula": "SrYGaS4", "space_group": "P2_1/m", "property": "phonon spectrum", "method": {"name": "harmonic phonons by finite displacements in r²SCAN", "program": "Our DFT code for the forces and phonopy 4.13 for the interpolation, with our own scripts for the force constants and sums", "known_error": "In our tests of r²SCAN, 11 of 136 crystals with a measured structure had an imaginary mode, and in 7 crystals whose lowest mode was at 20i to 73i cm⁻¹, VASP's lay within 9 cm⁻¹ of it."}, "notes": ["The force constants are from frozen waves at 8 distinct wavevectors, on a superlattice that is at least 13 Å across.", "The LO–TO splitting is from Born charges and ε∞ found by perturbation theory in our DFT code with r²SCAN.", "The optical frequencies at Γ are without the shift of the longitudinal modes.", "The zone's boundary is listed only where a wave doubles the cell.", "The dispersion's lines are in the reciprocal axes of the conventional cell, and run from Γ up to the wave that doubles the primitive cell. A point with * is interpolated, which is least sure for the lowest branches, and can make a real mode imaginary. At ζ = 0 the longitudinal modes have their shift for that direction.", "A negative frequency is an imaginary one.", "Wavevectors q are in the reciprocal axes of the conventional cell.", "The remaining notes are on the crystal's structure and ground state.", "The gap in r²SCAN is typically 20 to 30% too narrow, by our tests."], "caution": "Some of these results are doubtful; see the notes after them.", "structure": {"cell": {"a": 6.512, "b": 6.663, "c": 8.017, "beta": 107.15}, "sites": [["Sr", "2e", 0.2478, 0.25, 0.0599], ["Y", "2e", 0.2223, 0.25, 0.5546], ["Ga", "2e", 0.7606, 0.25, 0.6803], ["S", "2e", 0.5489, 0.25, 0.4052], ["S", "2e", 0.5599, 0.25, 0.8629], ["S", "4f", 0.0019, 0.5051, 0.7292]], "relaxed_in": "r²SCAN", "starting_structure": "a calculated one from the Alexandria database"}, "values": {"has_imaginary_modes": true, "most_imaginary_frequency_cm-1": -82, "most_imaginary_at": "Γ", "highest_frequency_cm-1": 423, "optical_frequencies_at_gamma_cm-1": [-82, -9, 32, 72, 84, 91, 91, 93, 98, 101, 110, 120, 124, 145, 147, 147, 160, 161, 168, 169, 178, 191, 199, 204, 217, 222, 230, 242, 258, 266, 284, 328, 331, 371, 372, 380, 384, 392, 402], "highest_longitudinal_frequency_at_gamma_cm-1": 423, "frequencies_at_zone_boundary_cm-1": {"q = (1/2, 0, 1/2)": [-79, -42, 24, 26, 55, 58, 66, 78, 95, 98, 103, 110, 110, 120, 122, 129, 132, 138, 143, 152, 158, 168, 174, 195, 196, 201, 202, 209, 234, 236, 245, 258, 277, 289, 329, 330, 370, 373, 390, 392, 398, 404], "q = (1/2, 0, 0)": [-79, -49, 15, 33, 69, 75, 79, 83, 90, 92, 95, 102, 111, 112, 117, 121, 132, 145, 148, 148, 158, 162, 168, 188, 195, 204, 209, 216, 219, 240, 246, 264, 277, 301, 328, 332, 368, 373, 381, 385, 403, 412], "q = (0, 0, 1/2)": [-78, -19, 31, 47, 54, 57, 68, 81, 83, 96, 100, 102, 115, 117, 118, 125, 133, 149, 152, 160, 164, 170, 174, 174, 194, 200, 203, 210, 224, 229, 261, 261, 268, 288, 329, 330, 372, 374, 389, 389, 394, 421], "q = (0, 1/2, 0)": [9, 9, 49, 49, 57, 57, 77, 77, 90, 90, 101, 101, 104, 104, 138, 138, 141, 141, 151, 151, 166, 166, 176, 176, 208, 208, 222, 222, 234, 234, 247, 247, 264, 264, 354, 354, 368, 368, 381, 381, 394, 394], "q = (0, 1/2, 1/2)": [21, 21, 42, 42, 71, 71, 86, 86, 96, 96, 98, 98, 112, 112, 122, 122, 141, 141, 152, 152, 165, 165, 178, 178, 215, 215, 220, 220, 234, 234, 244, 244, 259, 259, 354, 354, 362, 362, 386, 386, 399, 399], "q = (1/2, 1/2, 0)": [44, 44, 59, 59, 66, 66, 80, 80, 84, 84, 106, 106, 112, 112, 119, 119, 132, 132, 149, 149, 157, 157, 189, 189, 204, 204, 222, 222, 235, 235, 251, 251, 265, 265, 354, 354, 362, 362, 383, 383, 397, 397], "q = (1/2, 1/2, 1/2)": [48, 48, 52, 52, 63, 63, 76, 76, 94, 94, 99, 99, 118, 118, 126, 126, 136, 136, 142, 142, 156, 156, 195, 195, 206, 206, 223, 223, 229, 229, 247, 247, 265, 265, 355, 355, 361, 361, 390, 390, 392, 392]}, "dispersion_cm-1": {"(ζ, 0, 0)": {"ζ = 0": [-82, -9, 0, 0, 0, 32, 72, 84, 91, 93, 93, 98, 101, 110, 120, 124, 146, 147, 148, 160, 161, 169, 176, 183, 191, 199, 204, 217, 230, 242, 258, 266, 271, 304, 328, 331, 371, 372, 382, 384, 392, 420], "ζ = 1/4*": [-81, -34, 19, 30, 44, 63, 69, 87, 87, 90, 94, 97, 103, 116, 120, 127, 130, 145, 150, 159, 161, 164, 170, 183, 197, 203, 204, 217, 230, 235, 251, 266, 275, 303, 328, 332, 369, 374, 381, 385, 397, 417], "ζ = 1/2": [-79, -49, 15, 33, 69, 75, 79, 83, 90, 92, 95, 102, 111, 112, 117, 121, 132, 145, 148, 148, 158, 162, 168, 188, 195, 204, 209, 216, 219, 240, 246, 264, 277, 301, 328, 332, 368, 373, 381, 385, 403, 412]}, "(0, ζ, 0)": {"ζ = 0": [-27, -9, 0, 0, 0, 60, 72, 84, 91, 91, 93, 98, 101, 111, 120, 124, 145, 147, 147, 160, 161, 168, 169, 178, 191, 199, 217, 222, 230, 240, 242, 258, 266, 284, 331, 357, 371, 372, 380, 384, 392, 402], "ζ = 1/4*": [-28, 25, 29, 37, 46, 69, 80, 83, 87, 89, 92, 98, 104, 104, 123, 133, 141, 146, 146, 158, 163, 169, 172, 179, 194, 207, 217, 224, 227, 241, 244, 255, 261, 278, 339, 359, 369, 371, 380, 384, 391, 399], "ζ = 7/24*": [-28, 30, 32, 41, 49, 69, 80, 81, 87, 90, 94, 98, 103, 105, 125, 134, 141, 146, 146, 158, 163, 169, 173, 178, 196, 210, 217, 224, 226, 241, 244, 254, 260, 275, 341, 359, 368, 371, 380, 383, 391, 398], "ζ = 1/2": [9, 9, 49, 49, 57, 57, 77, 77, 90, 90, 101, 101, 104, 104, 138, 138, 141, 141, 151, 151, 166, 166, 176, 176, 208, 208, 222, 222, 234, 234, 247, 247, 264, 264, 354, 354, 368, 368, 381, 381, 394, 394]}, "(0, 0, ζ)": {"ζ = 0": [-82, -9, 0, 0, 0, 32, 72, 84, 91, 92, 93, 98, 101, 110, 120, 124, 145, 147, 160, 161, 167, 169, 172, 191, 191, 199, 204, 217, 223, 230, 258, 261, 266, 291, 328, 331, 371, 374, 384, 392, 393, 422], "ζ = 1/4*": [-80, -9, 25, 31, 32, 54, 67, 81, 86, 91, 99, 101, 105, 113, 121, 124, 142, 145, 160, 165, 166, 167, 171, 180, 193, 199, 204, 214, 223, 230, 259, 261, 267, 290, 329, 331, 371, 374, 386, 391, 393, 422], "ζ = 1/2": [-78, -19, 31, 47, 54, 57, 68, 81, 83, 96, 100, 102, 115, 117, 118, 125, 133, 149, 152, 160, 164, 170, 174, 174, 194, 200, 203, 210, 224, 229, 261, 261, 268, 288, 329, 330, 372, 374, 389, 389, 394, 421]}}, "density_of_states": {"bin_width_cm-1": 25, "percent_of_modes": [2, 6, 6, 11, 9, 9, 8, 5, 9, 6, 6, 2, 0, 4, 6, 8, 2], "percent_imaginary": 2.3}, "mean_frequency_cm-1": null, "zero_point_energy_meV_per_atom": null, "vibrational_entropy_J_per_K_mol_atoms": null, "isochoric_heat_capacity_J_per_K_mol_atoms": null}, "ground_state": {"method": "r²SCAN", "program": "our DFT code", "energy_above_hull_meV_per_atom": 83, "magnetic_order": "none"}, "notes_on_the_results": {"notes": ["There are imaginary modes at 4 of the 8 wavevectors that were calculated. The lowest calculated mode is 82i cm⁻¹ at Γ. It has 82% of its kinetic energy on S and 12% on Y, and moves the atoms mostly along b. S moves furthest. So the crystal would distort at 0 K, unless zero-point motion prevents it. Heat can make such a structure stable, which harmonic phonons can't show.", "The sums over the modes don't count as values, since they need every mode to be real. With every imaginary mode, which is 2.3% of all, taken as a real one of the same size, the sums over the zone give a mean frequency of 188 cm⁻¹, a zero-point energy of 34.9 meV per atom, and at 298 K an entropy of 34.1 and a heat capacity of 22.9 J/(K·mol of atoms). The lowest gap in the spectrum runs from 305 to 328 cm⁻¹."]}, "run_times": {"this_property": ["Our DFT code, r²SCAN single point (14 atoms, 96 k-points): 41 s on 4 vCPUs (Intel Xeon).", "Our DFT code, r²SCAN single point, 109 runs: from 9 s (14 atoms, 96 k-points) to 84 s (28 atoms, 48 k-points) on 16 vCPUs, summing to 43 min.", "Our DFT code, r²SCAN DFPT permittivity and Born charges with their ground state (14 atoms, 48 k-points, further k-points of its own for the field's response): 20 s on 16 vCPUs (AMD EPYC).", "phonopy, phonon spectrum and thermal properties from given force constants (14 atoms): 8 s on 4 vCPUs (Intel Xeon).", "phonopy, phonon density of states from given force constants (14 atoms): 3 s on 4 vCPUs (Intel Xeon).", "phonopy, phonon dispersion from given force constants (14 atoms): 1 s on 4 vCPUs (Intel Xeon).", "Together these used 12 vCPU-hours."]}}